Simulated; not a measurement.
{"formula": "CrTaNbO6", "space_group": "P4_2nm", "property": "relaxed structure and formation energy", "method": {"name": "r²SCAN+U (U = 1 eV on Cr)", "program": "dft", "known_error": "On oxides and halides with a U in our tests, it missed measured formation enthalpies by 0.03 eV per atom and volumes by 1% on average. Its competing phases and elements may have used any of our builds. Put on one zero, their energies agreed within 0.13 meV per atom in nine of ten, but about one magnetic run in fifty ended in another state."}, "notes": ["A learned potential took the relaxation's first steps, and DFT finished it. No distortion of lower symmetry was looked for, except any that an order of spins or orbitals brings, so the crystal may be unstable against one.", "The values with spin–orbit coupling rest on a further run, with no atom moved and the spins started along c. All the others leave it out.", "The hull is built from a list of measured and predicted phases of these elements, in the same method. Most of those were relaxed by a learned potential and then loosely by DFT, which in a few left the potential's cell as it was.", "The energies of the metals with a U, and of O₂, F₂ and Cl₂, each have a shift that is fitted to measured formation enthalpies.", "A label such as O1 counts that element's sites, in the structure's order.", "Our list of phases has no other structure of this formula, so none was compared.", "Its gap is called direct or indirect in the zone of the magnetic cell, which is twice as large as the crystal's primitive cell and folds its bands.", "r²SCAN+U can choose the wrong magnetic order, or give one to a crystal that really has none."], "caution": "Some of these results are doubtful; see the notes after them.", "values": {"formation_energy_eV_per_atom": -2.864, "energy_above_hull_meV_per_atom": 16, "band_gap_eV": 0.25, "gap_is_direct": false, "least_direct_gap_eV": 0.27, "density_g_per_cm3": 6.95, "volume_Å3_per_atom": 11.2, "magnetic_order": "antiferromagnetic", "kind_of_order_is_decided_in_this_method": false, "net_moment_μB_per_formula_unit": 0.0, "formation_energy_with_spin_orbit_eV_per_atom": -2.862, "band_gap_with_spin_orbit_eV": 0.24, "dimensions_of_bonding": 3, "is_polar": true, "nearest_neighbours_Å": {"Cr–O": 1.97, "Ta–O": 1.97, "Nb–O": 2.01}, "neighbours": {"Cr": "6 O (2 at 1.97, 2 at 2.00 and 2 at 2.02 Å) [CrO₆ octahedron, angles 80 to 98°]", "Ta": "6 O (2 at 1.97, 2 at 1.99 and 2 at 2.04 Å) [TaO₆ octahedron, angles 80 to 97°]", "Nb": "6 O (2 at 2.01, 2 at 2.05 and 2 at 2.06 Å) [NbO₆ octahedron, angles 80 to 99°]", "O1": "1 Ta at 1.97 Å, 1 Cr at 1.97 Å and 1 Nb at 2.05 Å", "O2": "1 Nb at 2.01 Å, 1 Cr at 2.02 Å and 1 Ta at 2.04 Å", "O3": "1 Ta at 1.99 Å, 1 Cr at 2.00 Å and 1 Nb at 2.06 Å"}, "shortest_distances_of_other_pairs_Å": {"Ta–Nb": 2.98, "Cr–Nb": 3.07, "Cr–Ta": 3.1}, "lowest_mixture_of_other_formulas": [{"formula": "CrTaO4", "space_group": "I4_1md", "share_of_atoms": 0.667, "formation_energy_eV_per_atom": -2.875, "structure_is_from": "the Materials Project"}, {"formula": "NbO2", "space_group": "I4_1/a", "share_of_atoms": 0.333, "formation_energy_eV_per_atom": -2.891, "structure_is_from": "the Materials Project"}], "energy_above_that_mixture_meV_per_atom": 16}, "structure": {"cell": {"a": 4.692, "c": 9.154}, "sites": [["Cr", "2a", 0, 0, 0], ["Ta", "2a", 0, 0, 0.3391], ["Nb", "2a", 0, 0, 0.6646], ["O", "4c", 0.2031, 0.2031, 0.4954], ["O", "4c", 0.1969, 0.1969, 0.1686], ["O", "4c", 0.1995, 0.1995, 0.8368]], "relaxed_in": "r²SCAN+U (U = 1 eV on Cr)", "before_relaxation": {"source": "a calculated one from the Alexandria database", "space_group": "P4_2nm", "cell": {"a": 4.789, "c": 9.276}, "sites": [["Cr", "2a", 0, 0, 0], ["Ta", "2a", 0, 0, 0.3346], ["Nb", "2a", 0, 0, 0.6659], ["O", "4c", 0.1935, 0.1935, 0.4973], ["O", "4c", 0.1972, 0.1972, 0.1723], ["O", "4c", 0.2007, 0.2007, 0.8305]]}}, "notes_on_the_results": {"notes": ["The lowest orders lie so close that the rougher and the final runs rank them differently, so the kind of order isn't decided.", "Through its 6 O, Cr shares edges with 1 Ta and 1 Nb, and corners with 4 Ta and 4 Nb. Through its 6 O, Ta shares edges with 1 Cr and 1 Nb, and corners with 4 Cr and 4 Nb. Through its 6 O, Nb shares edges with 1 Cr and 1 Ta, and corners with 4 Cr and 4 Ta.", "The formation energy is relative to Cr's fitted energy, bcc Ta, bcc Nb and O₂'s fitted energy.", "Occupations of the d shells' natural orbitals, out of 1 for each spin, with U = 1 eV on Cr: Cr, majority 0.98 × 2, 0.97, 0.38, 0.29 and minority 0.22, 0.21, 0.08 × 2, 0.07.", "The electrons with a U may settle in several states, and this is the lowest that a search found in this cell.", "Spin–orbit coupling changes the gap by at most a third, and on average narrows the direct gaps by under a third of the least one, so the bands are taken not to be inverted by it. Its band edges weren't searched for again with spin–orbit coupling, so its gap with that may be too wide.", "The crystal has moments on Nb, which has no U, and in our tests on such compounds so narrow a gap in r²SCAN+U was typically a seventh of HSE06's."]}, "run_times": {"relaxation_and_ground_state": ["The learned potential PET-OMat, first guess at the structure, which DFT may not use (18 atoms): 10 s on 4 vCPUs (Intel Xeon).", "r²SCAN+U single point, 4 runs: from 16 s to 72 s (both of those: 18 atoms, 75 k-points, spin-polarised) on 4 vCPUs (AMD EPYC), summing to 2.4 min.", "r²SCAN+U single point, 15 runs (spin-polarised): from 15 s (18 atoms, 108 k-points, light settings) to 77 s (72 atoms, 30 k-points, light settings) on 16 vCPUs, summing to 8.5 min.", "r²SCAN+U search for the lowest filling of the orbitals, 2 runs (spin-polarised, light settings): 29 s (36 atoms, 9 k-points) and 3.6 min (18 atoms, 18 k-points) on 4 vCPUs (AMD EPYC).", "r²SCAN+U relaxation, 6 runs (spin-polarised): from 32 s (18 atoms, 180 k-points, 2 steps) to 1.9 min (18 atoms, 192 k-points, 14 steps) on 16 vCPUs (AMD EPYC), summing to 6.4 min.", "r²SCAN+U single point, 8 runs (spin-polarised, light settings): from 28 s (18 atoms, 100 k-points) to 1.8 min (36 atoms, 50 k-points) on 16 vCPUs (AMD EPYC), summing to 8.9 min.", "r²SCAN+U single point (36 atoms, 15 k-points, spin-polarised, light settings): 21 s on 4 vCPUs (AMD EPYC).", "r²SCAN+U single point with band energies, 3 runs (36 atoms, spin-polarised): from 28 s (32 k-points, bands at 15 k-points) to 66 s (98 k-points, bands at 64 k-points) on 16 vCPUs (AMD EPYC), summing to 2.2 min.", "r²SCAN+U+SOC single point with band energies (36 atoms, 32 k-points, bands at 15 k-points): 76 s on 16 vCPUs (AMD EPYC).", "Together these used 7.7 vCPU-hours."]}}